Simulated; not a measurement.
{"formula": "CaNi3Ge2", "space_group": "P6_3/mmc", "property": "relaxed structure and formation energy", "method": {"name": "r²SCAN", "program": "dft", "known_error": "On alloys and other crystals with few anions or none in our tests, it missed measured formation enthalpies by 0.05 eV per atom and volumes by 1.5% on average. Its competing phases and elements may have used any of our builds. Put on one zero, their energies agreed within 0.13 meV per atom in nine of ten, but about one magnetic run in fifty ended in another state."}, "notes": ["A learned potential took the relaxation's first steps, and DFT finished it. No distortion of lower symmetry was looked for, except any that an order of spins or orbitals brings, so the crystal may be unstable against one.", "The hull is built from a list of measured and predicted phases of these elements, in the same method. Most of those were relaxed by a learned potential and then loosely by DFT, which in a few left the potential's cell as it was.", "In our tests the cohesive energies of 22 transition metals missed by 0.4 eV per atom on average, and a compound carries its elements' errors in proportion.", "The states at the Fermi level are averaged over about 0.1 eV.", "A label such as Ni1 counts that element's sites, in the structure's order.", "The formation energy is relative to fcc Ca, ferromagnetic fcc Ni and diamond Ge.", "Our list of phases has no other structure of this formula, so none was compared."], "values": {"formation_energy_eV_per_atom": -0.478, "energy_above_hull_meV_per_atom": 0, "cohesive_energy_eV_per_atom": 4.44, "band_gap_eV": 0.0, "states_at_fermi_level_per_eV_per_atom": 0.45, "unenhanced_sommerfeld_coefficient_mJ_per_K2_per_mol_of_atoms": 1.06, "density_g_per_cm3": 6.45, "volume_Å3_per_atom": 15.5, "magnetic_order": "none", "dimensions_of_bonding": 3, "is_polar": false, "nearest_neighbours_Å": {"Ni–Ge": 2.32, "Ni–Ni": 2.52, "Ca–Ge": 3.06}, "neighbours": {"Ca": "6 Ge at 3.06 Å and 8 Ni (6 at 3.29 and 2 at 3.38 Å)", "Ni1": "6 Ni at 2.52 Å, 6 Ge at 2.67 Å and 2 Ca at 3.38 Å", "Ni2": "4 Ge (3 at 2.32 and 1 at 2.38 Å), 3 Ni at 2.52 Å and 3 Ca at 3.29 Å [3 more Ni at 3.08 Å]", "Ge": "7 Ni (3 at 2.32, 1 at 2.38 and 3 at 2.67 Å) and 3 Ca at 3.06 Å"}, "shortest_distances_of_other_pairs_Å": {"Ge–Ge": 3.56, "Ca–Ca": 3.98}, "lowest_mixture_of_other_formulas": [{"formula": "Ca5Ni17Ge8", "space_group": "Amm2", "share_of_atoms": 0.385, "formation_energy_eV_per_atom": -0.421, "structure_is_from": "the Materials Project"}, {"formula": "CaNi2Ge2", "space_group": "I4/mmm", "share_of_atoms": 0.385, "formation_energy_eV_per_atom": -0.557, "structure_is_from": "the Materials Project"}, {"formula": "CaNi5Ge3", "space_group": "Cmcm", "share_of_atoms": 0.231, "formation_energy_eV_per_atom": -0.425, "structure_is_from": "Alexandria"}], "energy_above_that_mixture_meV_per_atom": -4}, "structure": {"cell": {"a": 3.984, "c": 13.526}, "sites": [["Ca", "2b", 0, 0, 0.25], ["Ni", "2a", 0, 0, 0], ["Ni", "4f", "1/3", "2/3", 0.0756], ["Ge", "4f", "1/3", "2/3", 0.6004]], "relaxed_in": "r²SCAN", "before_relaxation": {"source": "a calculated one from the Open Quantum Materials Database", "space_group": "P6_3/mmc", "cell": {"a": 4.038, "c": 13.518}, "sites": [["Ca", "2b", 0, 0, 0.25], ["Ni", "2a", 0, 0, 0], ["Ni", "4f", "1/3", "2/3", 0.0769], ["Ge", "4f", "1/3", "2/3", 0.6014]]}}, "notes_on_the_results": {"notes": ["The relaxed crystal is itself among the listed phases, one built by analogy with a form of SrNi₃Ge₂.", "No lower state came from starting with parallel or opposed spins."]}, "run_times": {"relaxation_and_ground_state": ["The learned potential PET-OMat, first guess at the structure, which DFT may not use (12 atoms): 9 s on 4 vCPUs (AMD EPYC).", "r²SCAN single point, 9 runs (12 atoms): from 9 s (243 k-points, light settings) to 25 s (243 k-points, spin-polarised, light settings) on 4 vCPUs (AMD EPYC), summing to 2.6 min.", "r²SCAN single point, 3 runs (24 atoms, spin-polarised, light settings): from 28 s (150 k-points) to 30 s (162 k-points) on 16 vCPUs (AMD EPYC), summing to 86 s.", "r²SCAN relaxation, 2 runs (12 atoms): 10 s (588 k-points, 4 steps) and 11 s (243 k-points, 6 steps) on 16 vCPUs (AMD EPYC).", "r²SCAN single point with band energies (12 atoms, 300 k-points, bands at 123 k-points): 10 s on 16 vCPUs (AMD EPYC).", "Together these used 42 vCPU-minutes."]}}